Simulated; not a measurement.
{"formula": "Ba3Mo2O8", "space_group": "C2", "property": "infrared spectrum", "method": {"name": "r²SCAN+U (U = 2.7 eV on Mo), from the harmonic vibrations at Γ and the Born charges, with those charges from Berry phases, and with the electronic permittivity in HSE06", "program": "dft", "known_error": "In our tests of r²SCAN on 200 measured infrared and Raman lines of 41 crystals, half of the frequencies were within 1.6% and nine in ten within 7%, soft ones worst, but no intensity was compared with a measurement; none of those tests was on a magnet."}, "notes": ["In our tests HSE06's electronic permittivity was 5% below the measured one in MnO, and 7 to 25% below PBEsol+U's in four oxides.", "By symmetry, the optical modes are 18A + 18B, seen in both Raman and infrared spectra.", "Only a few kinds of bond are examined in naming a mode's motion, so it may also stretch others.", "The lines are at their harmonic, transverse frequencies. Stability away from Γ wasn't calculated. Intensities are areas, averaged over directions and for a mole of the formula as it's written. A relative one has the largest as 100. Brackets give the direction of the field that is absorbed. Only the main shares of the kinetic energy are given.", "The remaining notes are on the crystal's structure and ground state.", "The gap in r²SCAN+U may be too narrow, but a U on Mo or W can also open a gap in a crystal that is really a metal.", "r²SCAN+U can choose the wrong magnetic order, or give one to a crystal that really has none.", "A U can give moments to a compound with one d electron that really has none, as it does the metal SrVO₃, and VO₂, whose ions really pair.", "With a U, an order of the d orbitals can distort a crystal far more than it really does."], "structure": {"cell": {"a": 10.433, "b": 5.952, "c": 7.898, "beta": 116.34}, "sites": [["Ba", "2a", 0, 0, 0], ["Ba", "4c", 0.2041, 0.9668, 0.6057], ["Mo", "4c", 0.0984, 0.4679, 0.7875], ["O", "4c", 0.0129, 0.7207, 0.298], ["O", "4c", 0.0341, 0.2411, 0.3117], ["O", "4c", 0.1926, 0.369, 0.0314], ["O", "4c", 0.2319, 0.4694, 0.6945]], "relaxed_in": "r²SCAN+U (U = 2.7 eV on Mo)", "starting_structure": "a calculated one from the Open Quantum Materials Database"}, "values": {"infrared_active_lines": 36, "strongest_line_cm-1": 710, "its_intensity_km_per_mol": 2341, "total_intensity_km_per_mol": 9774, "highest_polar_longitudinal_frequency_cm-1": 838, "lines": [{"frequency_cm-1": 40, "symmetry": "B (⊥ b)", "relative_intensity": 0, "raman_active": true, "kinetic_energy": "O 60%, Ba 36%", "motion": "turns MoO₄ groups"}, {"frequency_cm-1": 67, "symmetry": "A (∥ b)", "relative_intensity": 6, "raman_active": true, "kinetic_energy": "Ba 71%, O 23%"}, {"frequency_cm-1": 74, "symmetry": "A (∥ b)", "relative_intensity": 4, "raman_active": true, "kinetic_energy": "O 77%, Ba 20%", "motion": "turns MoO₄ groups"}, {"frequency_cm-1": 77, "symmetry": "B (⊥ b)", "relative_intensity": 3, "raman_active": true, "kinetic_energy": "O 59%, Ba 36%"}, {"frequency_cm-1": 83, "symmetry": "B (⊥ b)", "relative_intensity": 11, "raman_active": true, "kinetic_energy": "Ba 58%, O 27%"}, {"frequency_cm-1": 89, "symmetry": "A (∥ b)", "relative_intensity": 0, "raman_active": true, "kinetic_energy": "Ba 68%, Mo 18%"}, {"frequency_cm-1": 94, "symmetry": "B (⊥ b)", "relative_intensity": 0, "raman_active": true, "kinetic_energy": "Ba 53%, Mo 28%, O 19%"}, {"frequency_cm-1": 96, "symmetry": "A (∥ b)", "relative_intensity": 0, "raman_active": true, "kinetic_energy": "Ba 69%, O 19%"}, {"frequency_cm-1": 100, "symmetry": "A (∥ b)", "relative_intensity": 6, "raman_active": true, "kinetic_energy": "Ba 37%, Mo 33%, O 30%"}, {"frequency_cm-1": 103, "symmetry": "B (⊥ b)", "relative_intensity": 7, "raman_active": true, "kinetic_energy": "Ba 50%, Mo 28%, O 22%"}, {"frequency_cm-1": 118, "symmetry": "A (∥ b)", "relative_intensity": 10, "raman_active": true, "kinetic_energy": "O 44%, Ba 37%, Mo 19%"}, {"frequency_cm-1": 125, "symmetry": "A (∥ b)", "relative_intensity": 1, "raman_active": true, "kinetic_energy": "O 52%, Mo 41%"}, {"frequency_cm-1": 130, "symmetry": "B (⊥ b)", "relative_intensity": 0, "raman_active": true, "kinetic_energy": "Ba 67%, O 17%, Mo 15%"}, {"frequency_cm-1": 140, "symmetry": "B (⊥ b)", "relative_intensity": 15, "raman_active": true, "kinetic_energy": "O 50%, Ba 30%, Mo 20%"}, {"frequency_cm-1": 149, "symmetry": "B (⊥ b)", "relative_intensity": 5, "raman_active": true, "kinetic_energy": "Ba 47%, O 38%, Mo 15%"}, {"frequency_cm-1": 158, "symmetry": "A (∥ b)", "relative_intensity": 0, "raman_active": true, "kinetic_energy": "O 52%, Ba 26%, Mo 22%"}, {"frequency_cm-1": 174, "symmetry": "A (∥ b)", "relative_intensity": 0, "raman_active": true, "kinetic_energy": "O 93%", "motion": "turns MoO₄ groups"}, {"frequency_cm-1": 202, "symmetry": "B (⊥ b)", "relative_intensity": 0, "raman_active": true, "kinetic_energy": "O 93%", "motion": "turns MoO₄ groups"}, {"frequency_cm-1": 221, "symmetry": "B (⊥ b)", "relative_intensity": 4, "raman_active": true, "kinetic_energy": "O 94%", "motion": "bends MoO₄ groups"}, {"frequency_cm-1": 240, "symmetry": "A (∥ b)", "relative_intensity": 9, "raman_active": true, "kinetic_energy": "O 67%, Mo 31%", "motion": "bends MoO₄ groups"}, {"frequency_cm-1": 252, "symmetry": "B (⊥ b)", "relative_intensity": 15, "raman_active": true, "kinetic_energy": "O 74%, Mo 23%", "motion": "bends MoO₄ groups"}, {"frequency_cm-1": 267, "symmetry": "A (∥ b)", "relative_intensity": 0, "raman_active": true, "kinetic_energy": "O 97%", "motion": "bends MoO₄ groups"}, {"frequency_cm-1": 273, "symmetry": "B (⊥ b)", "relative_intensity": 23, "raman_active": true, "kinetic_energy": "O 77%, Mo 22%", "motion": "bends MoO₄ groups"}, {"frequency_cm-1": 292, "symmetry": "A (∥ b)", "relative_intensity": 0, "raman_active": true, "kinetic_energy": "O 89%", "motion": "bends MoO₄ groups"}, {"frequency_cm-1": 305, "symmetry": "A (∥ b)", "relative_intensity": 0, "raman_active": true, "kinetic_energy": "O 88%", "motion": "bends MoO₄ groups"}, {"frequency_cm-1": 305, "symmetry": "B (⊥ b)", "relative_intensity": 0, "raman_active": true, "kinetic_energy": "O 90%", "motion": "bends MoO₄ groups"}, {"frequency_cm-1": 341, "symmetry": "B (⊥ b)", "relative_intensity": 0, "raman_active": true, "kinetic_energy": "O 94%", "motion": "bends MoO₄ groups"}, {"frequency_cm-1": 377, "symmetry": "A (∥ b)", "relative_intensity": 1, "raman_active": true, "kinetic_energy": "O 94%", "motion": "bends MoO₄ groups"}, {"frequency_cm-1": 661, "symmetry": "B (⊥ b)", "relative_intensity": 26, "raman_active": true, "kinetic_energy": "O 87%", "motion": "stretches Mo–O antisymmetrically"}, {"frequency_cm-1": 670, "symmetry": "A (∥ b)", "relative_intensity": 62, "raman_active": true, "kinetic_energy": "O 85%, Mo 15%", "motion": "stretches Mo–O antisymmetrically"}, {"frequency_cm-1": 704, "symmetry": "A (∥ b)", "relative_intensity": 5, "raman_active": true, "kinetic_energy": "O 80%, Mo 20%", "motion": "stretches Mo–O antisymmetrically"}, {"frequency_cm-1": 710, "symmetry": "B (⊥ b)", "relative_intensity": 100, "raman_active": true, "kinetic_energy": "O 80%, Mo 20%", "motion": "stretches Mo–O antisymmetrically"}, {"frequency_cm-1": 712, "symmetry": "A (∥ b)", "relative_intensity": 29, "raman_active": true, "kinetic_energy": "O 80%, Mo 19%", "motion": "stretches Mo–O antisymmetrically"}, {"frequency_cm-1": 716, "symmetry": "B (⊥ b)", "relative_intensity": 70, "raman_active": true, "kinetic_energy": "O 81%, Mo 19%", "motion": "stretches Mo–O antisymmetrically"}, {"frequency_cm-1": 832, "symmetry": "A (∥ b)", "relative_intensity": 0, "raman_active": true, "kinetic_energy": "O 100%", "motion": "stretches Mo–O symmetrically"}, {"frequency_cm-1": 834, "symmetry": "B (⊥ b)", "relative_intensity": 0, "raman_active": true, "kinetic_energy": "O 100%", "motion": "stretches Mo–O symmetrically"}]}, "ground_state": {"method": "r²SCAN+U", "program": "dft", "energy_above_hull_meV_per_atom": 73, "magnetic_order": "antiferromagnetic"}, "notes_on_the_results": {"notes": ["The Born charges, as means over directions and each element's atoms, are 2.96 for Ba, 4.05 for Mo and −2.12 for O. A line's dipole needn't follow from the mean Born charges, since their principal values run from 2.45 to 3.58 for Ba and from −3.74 to −1.03 for O.", "The remaining notes are on the crystal's structure and ground state.", "The crystal's relaxation began in space group R-3m with 13 atoms in the primitive cell, and didn't keep that symmetry."]}, "run_times": {"this_property": ["r²SCAN+U finite-difference Γ-point phonons with their ground state (26 atoms, 36 k-points, spin-polarised): 89 min on 16 vCPUs (AMD EPYC).", "r²SCAN+U single point with Berry-phase polarisation, 40 runs (26 atoms, 75 k-points, spin-polarised): 3.0 to 6.3 min each on 16 vCPUs (AMD EPYC), summing to 2.8 h.", "HSE06 single point (26 atoms, 15 k-points, spin-polarised): 7.0 min on 16 vCPUs (AMD EPYC).", "HSE06 DFPT permittivity and Born charges with their ground state (26 atoms, 15 k-points, spin-polarised): 46 min on 32 vCPUs (AMD EPYC).", "Together these used 95 vCPU-hours."]}}